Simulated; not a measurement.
{"property": "binding of a point defect to a dislocation", "host": "GaP", "host_structure": "zinc-blende", "dislocation": "perfect 60° dislocation", "burgers_vector": "1/2⟨110⟩, 3.86 Å long", "line": "⟨110⟩", "glide_plane": "{111}", "core": "Ga core", "form": "glide set, with a 5/7 ring and a single period (rings as seen along the line)", "defect": "As in place of P", "series": ["Substitutes for P, and its vacancy, at the perfect 60° dislocation (Ga core) in GaP, by defect", "As in place of P at the dislocations of GaP, by dislocation"], "definition": "The defect's energy in the perfect crystal less that at its best place found at the core, each over the same cell without it, so that a positive value means attraction. The defect is defined by the atoms added and removed, and may take any shape. The main value has the Fermi level at the middle of each method's own gap, and on each side the charge that HSE06 makes stable there, among those found. The cores' own bands keep their filling.", "cell": "A periodic cell of 576 atoms, 15.4 Å long along the line, has two straight dislocations of opposite sign. Each lies 19 Å from the nearest other, and the cell was strained to cancel its mean stress, except along the line. They were begun undissociated, and the cell is too small for widely split partials. The two cores are chemically unlike, and can carry opposite charges, which shifts each one's electrostatic potential. One dislocation takes the defect.", "method": "Plane-wave PAW DFT in our DFT code, at 0 K, with no vibrations or spin–orbit coupling. Every run has a cutoff of 330 eV (the middle of its fade, and below the program's default for many elements) and Gaussian smearing of 0.01 eV. r²SCAN relaxed the structures, at its own lattice. The values in HSE06 and a dielectric-dependent r²SCAN hybrid (10.7% exact exchange, which is 1/ε∞ in r²SCAN) are single points on those. Each supercell's energy follows our DFT code's search for lower electronic states, magnetic ones included. The reference is a perfect supercell of 576 atoms with the same length along the line. Forces are under 0.02 eV/Å, at the k-point (¼, ¼, ¼). Charged cells have Kumagai and Oba's correction, with r²SCAN's static permittivity (a mean of 11.4), and the two cells are aligned by the potential at the atoms farthest from the cores. A charge counts only where our own test finds its carriers bound to the defect, and not spread through the cell or along a core. A carrier that only a hybrid's own relaxation would trap is missed.", "search": "At the core the learned potential PET-MAD made 57 relaxations, from unlike sites and from random leaps. At each charge of the main search another learned potential relaxed 37 starts. DFT relaxed 21 structures: the lowest of those and some sites picked for their strain or bonding, and at other charges its own lowest and some with a bond opened. The perfect crystal was searched likewise, with 3 in DFT.", "known_errors": "This kind of calculation missed its small check against measurements. In Si, r²SCAN binds neutral O 44% and neutral B 90% more strongly than measured, and neutral Au 53% more weakly, though measurements average over sites. A weaker check of sites, mostly against images of nitride alloys, passed with 9 of 10: in eight cases in GaN, AlN and diamond (four from one experiment) r²SCAN puts the solute on the observed side of the core, as its size alone would, and in GaN it picks the dislocation that gathers more Al, but not the one that gathers more Mg. Binding energies in other hosts, and the charge levels, are unchecked. In 15 repeats, a cell with 1.8 times the atoms changed r²SCAN's binding by 0.025 eV (3%) on average, and by up to 0.08 eV (20%) for a charged dopant in GaAs. In 5, a longer line changed it by 0.016 eV (1%) on average. In 29 random cases, two searches from different seeds, one twice as wide and neither with exchanges of atoms, gave main values within 0.05 eV in 25. For a vacancy and an interstitial in SiC they differed by 0.6 and 0.7 eV (19 and 66%). In 6 cases the energy at some charge differed by over 0.1 eV, so the other charges and the levels are less sure. On 67 bindings in 14 semiconductors, r²SCAN in VASP differed by 0.024 eV (2%) on average, and at most by 0.18 eV (43%), for Cu in InP. That leaves out five in which VASP ended in another spin state, and those in which it gave no value. In 58 tests of r²SCAN, PBEsol and RPBE on small cells, these settings gave forces within 0.5% of those at 600 eV with the default cores.", "charge": {"at_the_core": 0, "in_the_perfect_crystal": 0}, "binding_energy_eV": {"r²SCAN": 0.3, "HSE06": 0.31, "dielectric-dependent r²SCAN hybrid": 0.3}, "agreement": "All find attraction. They span 0.01 eV, or 3% of their mean size.", "by_charge": {"+2": {"r²SCAN at the core": "leaves holes in a band", "r²SCAN in the perfect crystal": "leaves holes in a band"}, "0": {"r²SCAN at the core": "4 Ga at 2.44–2.62 Å, 0.0 μB", "r²SCAN in the perfect crystal": "4 Ga at 2.42 Å, 0.0 μB", "binding_eV": {"r²SCAN": 0.3, "HSE06": 0.31}}, "−1": {"r²SCAN at the core": "4 Ga at 2.45–2.63 Å, 1.0 μB, but not stable while the clean core is neutral, so the core itself may hold these carriers", "r²SCAN in the perfect crystal": "not calculated"}, "−2": {"r²SCAN at the core": "4 Ga at 2.46–2.64 Å, 0.0 μB, but not stable while the clean core is neutral, so the core itself may hold these carriers", "r²SCAN in the perfect crystal": "leaves electrons in a band"}}, "charge_levels": {"about": "Transitions between the charges that count, in eV above the perfect crystal's valence edge, so with no shallow, hydrogen-like ones. HSE06 has only the charges that r²SCAN makes stable, or nearly so, in or near its gap, at the core or in the crystal. The core's are given only within the window in which the clean core stays neutral, as judged by the clean array's bands and by opening or forming a bond to trap two carriers, with like trials of one. Here it's narrowed by a deeper trap, which separate runs found by relaxing a guest's charged form without the guest.", "r²SCAN": {"crystal's_gap": 1.85, "in_the_perfect_crystal": "none found", "window": [0.22, 1.11], "at_the_core": "none found", "binding_eV_with_the_Fermi_level_at_the_window's_ends": [0.3, 0.3]}, "HSE06": {"crystal's_gap": 2.23, "in_the_perfect_crystal": "none found", "window": [0.28, 1.47], "at_the_core": "none found", "binding_eV_with_the_Fermi_level_at_the_window's_ends": [0.31, 0.32]}}, "by_place": {"about": "r²SCAN's binding at each unlike place that it relaxed, with the charge 0 there and in the perfect crystal.", "columns": ["x from the core's middle (Å)", "y", "the clean site's volume (% over the crystal's)", "nearest atoms", "binding (eV)"], "rows": [[-0.1, -3.1, 15.8, "4 Ga at 2.44–2.62 Å", 0.3], [-3.7, -3.3, 4.0, "4 Ga at 2.44–2.51 Å", 0.13], [3.4, -3.3, 4.0, "4 Ga at 2.44–2.53 Å", 0.13], [3.0, -0.2, 1.3, "4 Ga at 2.38–2.51 Å", 0.08], [-2.1, -0.2, 1.7, "4 Ga at 2.35–2.51 Å", 0.04], [8.8, -9.7, 0.2, "4 Ga at 2.42–2.43 Å", 0.01, "between the dislocations"], [-0.5, 3.1, -5.8, "4 Ga at 2.38–2.44 Å", -0.13], [-0.1, -3.1, 15.8, "4 Ga at 2.44–2.58 Å", -0.94]]}, "structures_in_r²SCAN": {"about": "Of the main states. Atoms are given in Å from the guest, with z along the line, and at the core y normal to {111}. The crystal's nearest neighbours are 2.36 Å apart. A Löwdin charge depends on its basis, and suits only a comparison of the two places.", "clean_core": {"period_ang": 3.86, "in_7.71_ang_of_line": {"rings_of_3_4_5_or_7_atoms": {"5": 2, "7": 6}, "atoms_without_their_four_usual_neighbours": {"Ga bonded to 1 Ga and 2 P": 2, "Ga bonded to 1 Ga and 3 P": 2}}, "shortest_and_longest_bonds_ang": {"Ga–P": [2.28, 2.56], "Ga–Ga": [2.41, 2.41]}, "least_and_greatest_bond_angle_deg": [93, 143]}, "at_the_core": {"ang_from_the_core's_middle": 3.1, "side": "away from the extra half-plane (stretched)", "clean_site's_Voronoi_volume_percent_over_the_crystal's": 15.8, "clean_site's_neighbours": {"Ga": 4}, "electron's_potential_energy_at_the_clean_site_over_the_far_atoms'_eV": -0.42, "nearest_atoms": "4 Ga at 2.44–2.62 Å", "ang_off_its_site": 0.03, "host_atoms_that_moved_over_0.3_bonds": 0, "Lowdin_charge_e": -0.08, "moment_added_to_the_cell_muB": 0.0, "atoms": ["As 0.00 0.00 0.00", "Ga -1.39 0.64 1.91", "Ga -0.05 -2.53 0.09", "Ga -1.39 0.64 -2.04", "Ga 2.51 0.66 0.31", "P -0.02 -0.02 -3.86", "P -0.02 -0.02 3.88", "P -2.03 2.95 1.55", "P 3.55 -0.22 -1.62", "P 1.09 -3.35 -1.82", "P -3.62 -0.24 1.82", "P 1.09 -3.35 2.05", "P -2.31 -3.39 0.02", "P -3.63 -0.24 -2.05", "P 3.55 -0.22 2.25"]}, "in_the_perfect_crystal": {"nearest_atoms": "4 Ga at 2.42 Å", "ang_off_its_site": 0.0, "host_atoms_that_moved_over_0.3_bonds": 0, "Lowdin_charge_e": -0.06, "moment_added_to_the_cell_muB": 0.0, "relaxation_volume_from_the_cell's_pressure_ang3": 4.7, "atoms": ["As 0.00 0.00 0.00", "Ga -1.14 0.81 -1.98", "Ga -1.14 0.81 1.98", "Ga 0.00 -2.42 0.00", "Ga 2.29 0.81 0.00", "P 0.00 0.00 3.87", "P 0.00 0.00 -3.87", "P 1.12 -3.16 1.94", "P 3.36 0.00 1.94", "P 1.12 -3.16 -1.94", "P 2.24 3.16 0.00", "P -2.24 -3.16 0.00", "P -1.12 3.16 1.94", "P -1.12 3.16 -1.94", "P -3.36 0.00 -1.94", "P -3.36 0.00 1.94", "P 3.36 0.00 -1.94"]}}, "run_times": ["r²SCAN relaxation of the host alone in the dipole's cell, with a search for lower electronic states, in our DFT code (576 atoms): 45 s on one H100.", "a search of a defect's sites and shapes, with the learned potential PET-MAD, 2 runs (576 atoms): 169 to 307 s each on 16 vCPUs (AMD EPYC, AMD EPYC 9755).", "r²SCAN relaxation of the defect in the dipole's cell, with a search for lower electronic states, in our DFT code, 21 runs (576 atoms): 45 to 131 s each on one H100.", "relaxations with a learned potential, and not DFT, 7 runs (576 atoms): 5 to 13 s each on one shared H100.", "r²SCAN relaxation of the host after the guest has left, in the dipole's cell, with a search for lower electronic states, in our DFT code, 3 runs (576 atoms): 44 to 54 s each on one H100.", "HSE06 single point of the defect in the dipole's cell, with a search for lower electronic states, in our DFT code, 3 runs (576 atoms): 109 to 112 s each on one H100.", "HSE06 single point of the host alone in the dipole's cell, with a search for lower electronic states, in our DFT code (576 atoms): 85 s on one H100.", "r²SCAN relaxation of carriers that the clean core traps, in the dipole's cell, with a search for lower electronic states, in our DFT code, 6 runs (576 atoms): 64 to 160 s each on one H100.", "HSE06 single point of carriers that the clean core traps, in the dipole's cell, with a search for lower electronic states, in our DFT code, 2 runs (576 atoms): 90 to 91 s each on one H100.", "dielectric-dependent r²SCAN hybrid single point of the defect in the dipole's cell, with a search for lower electronic states, in our DFT code (576 atoms): 137 s on one H100.", "dielectric-dependent r²SCAN hybrid single point of the host alone in the dipole's cell, with a search for lower electronic states, in our DFT code (576 atoms): 116 s on one H100.", "r²SCAN relaxation of the host alone in the perfect supercell, with a search for lower electronic states, in our DFT code (576 atoms): 35 s on one H200.", "r²SCAN relaxation of the defect in the perfect supercell, with a search for lower electronic states, in our DFT code (576 atoms): 50 s on one H100.", "r²SCAN relaxation of the defect in the perfect supercell, with a search for lower electronic states, in our DFT code, 2 runs (576 atoms): 55 to 65 s each on one H200.", "HSE06 single point of the defect in the perfect supercell, with a search for lower electronic states, in our DFT code (576 atoms): 106 s on one H200.", "HSE06 single point of the host alone in the perfect supercell, with a search for lower electronic states, in our DFT code (576 atoms): 79 s on one H200.", "dielectric-dependent r²SCAN hybrid single point of the defect in the perfect supercell, with a search for lower electronic states, in our DFT code (576 atoms): 137 s on one H100.", "dielectric-dependent r²SCAN hybrid single point of the host alone in the perfect supercell, with a search for lower electronic states, in our DFT code (576 atoms): 112 s on one H200."]}